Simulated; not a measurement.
{"formula": "Ba2Sn3Sb6", "space_group": "Pnma", "property": "band gap under pressure", "method": {"name": "r²SCAN+rVV10, from cells of slightly less and more volume with the shape and atoms relaxed, at 0 K", "program": "dft", "known_error": "In our tests of r²SCAN on nine mostly stiff crystals without moments, the gap's dE/d ln V was on average 1.0 eV from the measured one and its dE/dP 7 meV per GPa, though a soft crystal's error per GPa can be many times that."}, "notes": ["The slopes leave out spin–orbit coupling, which can change them."], "caution": "Some of these results are doubtful; see the notes after them.", "values": {"gap_slope_with_pressure_meV_per_GPa": -26.0, "gap_slope_with_log_volume_eV": 0.84, "least_direct_gap_slope_with_log_volume_eV": -0.3, "hydrostatic_bulk_modulus_GPa": 32.2}, "structure": {"cell": {"a": 13.459, "b": 4.434, "c": 24.806}, "sites": [["Ba", "4c", 0.0492, 0.25, 0.0794], ["Ba", "4c", 0.1305, 0.25, 0.3907], ["Sn", "4c", 0.0423, 0.25, 0.2504], ["Sn", "4c", 0.196, 0.25, 0.733], ["Sn", "4c", 0.3203, 0.25, 0.0973], ["Sb", "4c", 0.0662, 0.25, 0.6439], ["Sb", "4c", 0.1605, 0.25, 0.9214], ["Sb", "4c", 0.3032, 0.25, 0.4966], ["Sb", "4c", 0.348, 0.25, 0.3012], ["Sb", "4c", 0.3851, 0.25, 0.6849], ["Sb", "4c", 0.4301, 0.25, 0.9969]], "relaxed_in": "r²SCAN+rVV10", "starting_structure": "a measured one from the Crystallography Open Database"}, "ground_state": {"method": "r²SCAN+rVV10", "program": "dft", "energy_above_hull_meV_per_atom": 0, "band_gap_eV": 0.15, "band_gap_with_spin_orbit_eV": 0.12, "magnetic_order": "none"}, "notes_on_the_results": {"notes": ["With 1% less and more volume (steps of 0.01 in ln V), and the shape and atoms relaxed, the pressure changes by +0.33 and −0.31 GPa, which is a bulk modulus of 32.2 GPa. Each 1% of volume changes a by 0.30%, b by 0.16% and c by 0.55%.", "The r²SCAN+rVV10 gap changes by −9 meV when squeezed and by +8 meV when stretched, so dE/d ln V is 0.84 eV and dE/dP is −26.0 meV per GPa.", "The least direct gap changes by +2 meV when squeezed and by −4 meV when stretched, so its dE/d ln V is −0.30 eV and its dE/dP is 9.3 meV per GPa.", "A slope of under 1 eV in the volume is within the method's error, so even its sign is unsure.", "The remaining notes are on the crystal's structure and ground state.", "The ground state's band edges weren't searched for again with spin–orbit coupling, so its gap with that may be too wide.", "In r²SCAN+rVV10, a gap as narrow as this crystal's is often half the real one, or less."]}, "run_times": {"this_property": ["r²SCAN+rVV10 relaxation in a fixed cell, 6 runs (44 atoms, 24 k-points): from 31 s (3 steps) to 2.1 min (5 steps) on 16 vCPUs, summing to 7.8 min.", "r²SCAN+rVV10 single point with band energies, 3 runs (44 atoms, 16 k-points, bands at 44 k-points): 1.7 to 2.0 min each on 16 vCPUs (Intel Xeon), summing to 5.7 min.", "Together these used 3.6 vCPU-hours."]}}